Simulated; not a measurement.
{"formula": "BaPt3Ge2", "space_group": "C2/m", "property": "relaxed structure and formation energy", "method": {"name": "r²SCAN", "program": "our DFT code", "known_error": "On alloys and other crystals with few anions or none in our tests, it missed measured formation enthalpies by 0.05 eV per atom and volumes by 1.5% on average. Its competing phases and elements may have used any of our builds. Put on one zero, their energies agreed within 0.13 meV per atom in nine of ten, but about one magnetic run in fifty ended in another state."}, "notes": ["A learned potential took the relaxation's first steps, and DFT finished it. No distortion of lower symmetry was looked for, except any that an order of spins or orbitals brings, so the crystal may be unstable against one.", "The values with spin–orbit coupling rest on a further run, with no atom moved. All the others leave it out. In our tests on six compounds, our DFT code and VASP differed by 0.01 eV per atom on average in the coupling's effect on the formation energy.", "The hull is built from a list of measured and predicted phases of these elements, in the same method. Most of those were relaxed by a learned potential and then loosely by DFT, which in a few left the potential's cell as it was.", "In our tests the cohesive energies of 22 transition metals missed by 0.4 eV per atom on average, and a compound carries its elements' errors in proportion.", "The states at the Fermi level are averaged over about 0.1 eV.", "A label such as Ba1 counts that element's sites, in the structure's order.", "The formation energy is relative to bcc Ba, fcc Pt and diamond Ge.", "Our list of phases has no other structure of this formula, so none was compared."], "values": {"formation_energy_eV_per_atom": -0.702, "energy_above_hull_meV_per_atom": 69, "cohesive_energy_eV_per_atom": 5.17, "band_gap_eV": 0.0, "states_at_fermi_level_per_eV_per_atom": 0.4, "unenhanced_sommerfeld_coefficient_mJ_per_K2_per_mol_of_atoms": 0.94, "density_g_per_cm3": 12.31, "volume_Å3_per_atom": 19.51, "magnetic_order": "none", "formation_energy_with_spin_orbit_eV_per_atom": -0.67, "band_gap_with_spin_orbit_eV": 0.0, "states_at_fermi_level_with_spin_orbit_per_eV_per_atom": 0.41, "dimensions_of_bonding": 3, "is_polar": false, "nearest_neighbours_Å": {"Pt–Ge": 2.45, "Ba–Ge": 3.22}, "neighbours": {"Ba1": "6 Ge (2 at 3.30 and 4 at 3.32 Å) and 10 Pt (2 at 3.37, 4 at 3.38 and 4 at 3.69 Å)", "Ba2": "6 Ge (2 at 3.22, 2 at 3.28 and 2 at 3.32 Å) and 10 Pt at 3.32 to 3.70 Å", "Pt1": "4 Ge (2 at 2.56 and 2 at 2.66 Å), 4 Pt at 2.92 Å and 4 Ba at 3.55 Å", "Pt2 and Pt3": "4 Ge at 2.45 to 2.72 Å, 5 Pt at 2.83 to 3.05 Å and 3 Ba at 3.32 to 3.70 Å", "Pt4": "4 Ge (1 at 2.56, 2 at 2.67 and 1 at 2.71 Å), 1 Pt at 2.84 Å and 4 Ba (2 at 3.32 and 2 at 3.69 Å) [2 more Pt at 3.32 Å]", "Pt5": "4 Ge (1 at 2.47, 2 at 2.63 and 1 at 2.79 Å), 5 Pt (1 at 2.84, 2 at 2.95 and 2 at 3.05 Å) and 3 Ba (2 at 3.38 and 1 at 3.45 Å)", "Ge1": "6 Pt at 2.56 to 2.72 Å and 3 Ba (1 at 3.30 and 2 at 3.32 Å)", "Ge2": "7 Pt at 2.45 to 2.67 Å, 1 Ge at 3.08 Å and 2 Ba at 3.28 Å", "Ge3": "5 Pt at 2.51 to 2.79 Å, 1 Ge at 3.08 Å and 4 Ba (2 at 3.22 and 2 at 3.32 Å)"}, "lowest_mixture_of_other_formulas": [{"formula": "BaPt2Ge2", "space_group": "C2/c", "share_of_atoms": 0.417, "formation_energy_eV_per_atom": -0.85, "structure_is_from": "OQMD"}, {"formula": "BaPt5Ge3", "space_group": "Cmcm", "share_of_atoms": 0.375, "formation_energy_eV_per_atom": -0.684, "structure_is_from": "Alexandria"}, {"formula": "BaPt3Ge", "space_group": "P4mm", "share_of_atoms": 0.208, "formation_energy_eV_per_atom": -0.77, "structure_is_from": "our own calculations"}], "energy_above_that_mixture_meV_per_atom": 69}, "structure": {"cell": {"a": 16.974, "b": 4.162, "c": 10.345, "beta": 106.02}, "sites": [["Ba", "2a", 0, 0, 0], ["Ba", "4i", 0.1552, 0, 0.7025], ["Pt", "2d", 0, 0.5, 0.5], ["Pt", "4i", 0.048, 0, 0.3384], ["Pt", "4i", 0.2208, 0, 0.3963], ["Pt", "4i", 0.3291, 0, 0.0413], ["Pt", "4i", 0.3664, 0, 0.7905], ["Ge", "4i", 0.2009, 0, 0.1264], ["Ge", "4i", 0.36, 0, 0.5486], ["Ge", "4i", 0.474, 0, 0.2346]], "relaxed_in": "r²SCAN", "before_relaxation": {"source": "a calculated one from the Alexandria database", "space_group": "C2/m", "cell": {"a": 17.131, "b": 4.206, "c": 10.441, "beta": 106.6}, "sites": [["Ba", "2a", 0, 0, 0], ["Ba", "4i", 0.1551, 0, 0.702], ["Pt", "2d", 0, 0.5, 0.5], ["Pt", "4i", 0.0475, 0, 0.341], ["Pt", "4i", 0.2204, 0, 0.3945], ["Pt", "4i", 0.3295, 0, 0.0401], ["Pt", "4i", 0.3671, 0, 0.7911], ["Ge", "4i", 0.2012, 0, 0.1259], ["Ge", "4i", 0.3599, 0, 0.5487], ["Ge", "4i", 0.4737, 0, 0.2334]]}}, "notes_on_the_results": {"notes": ["No lower state came from starting with parallel or opposed spins."]}, "run_times": {"relaxation_and_ground_state": ["The learned potential PET-MAD, first guess at the structure, which DFT may not use (18 atoms): 12 s on 4 vCPUs (AMD EPYC).", "Our DFT code, r²SCAN single point (18 atoms, 36 k-points, spin-polarised): 47 s on 4 vCPUs (Intel Xeon).", "Our DFT code, r²SCAN single point, 13 runs: from 5 s (18 atoms, 120 k-points, light settings) to 2.0 min (36 atoms, 60 k-points, spin-polarised, light settings) on 16 vCPUs, summing to 7.2 min.", "Our DFT code, r²SCAN relaxation (18 atoms, 120 k-points, 6 steps): 20 s on 16 vCPUs (AMD EPYC).", "Our DFT code, r²SCAN single point with band energies (18 atoms, 144 k-points, bands at 229 k-points): 79 s on 16 vCPUs (Intel Xeon).", "Our DFT code, r²SCAN single point with density of states (18 atoms, 60 k-points, 480-point k-mesh for the density of states): 49 s on 16 vCPUs (Intel Xeon).", "Our DFT code, r²SCAN+SOC single point with density of states (18 atoms, 60 k-points, 480-point k-mesh for the density of states): 2.3 min on 16 vCPUs (Intel Xeon).", "Together these used 3.3 vCPU-hours."]}}